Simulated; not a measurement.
{"formula": "CsCaGaS3", "space_group": "Cmcm", "property": "band gap", "method": {"name": "HSE06, without phonons or spin–orbit coupling, but for the values that name the coupling", "program": "dft", "known_error": "In our tests on 150 semiconductors to which it gave 1 to 4 eV, HSE06 missed the measured gap by 0.3 eV on average, and was up to about 1 eV too narrow in ionic ones."}, "structure": {"cell": {"a": 3.965, "b": 15.426, "c": 10.875}, "sites": [["Cs", "4c", 0, 0.2657, 0.25], ["Ca", "4a", 0, 0, 0], ["Ga", "4c", 0, 0.5473, 0.25], ["S", "4c", 0, 0.955, 0.25], ["S", "8f", 0, 0.3813, 0.5725]], "relaxed_in": "r²SCAN+rVV10", "starting_structure": "a calculated one from the Open Quantum Materials Database"}, "values": {"band_gap_eV": 3.06, "gap_type": "direct", "valence_top_at": "Γ", "conduction_bottom_at": "Γ", "least_direct_gap_eV": 3.06, "band_gap_with_spin_orbit_eV": 3.05}, "ground_state": {"method": "r²SCAN+rVV10", "program": "dft", "energy_above_hull_meV_per_atom": 59, "band_gap_eV": 2.4, "magnetic_order": "none"}, "notes_on_the_results": {"notes": ["The gap with spin–orbit coupling is HSE06's, less the 0.01 eV that the coupling takes from the gap in r²SCAN on this structure."]}, "run_times": {"this_property": ["HSE06 single point with band energies (12 atoms, 48 k-points, bands at 1 k-point): 29 s on 16 vCPUs (Intel Xeon).", "r²SCAN single point, 2 runs (12 atoms): 12 s (48 k-points) and 24 s (120 k-points) on 4 vCPUs (Intel Xeon).", "r²SCAN single point with band energies (12 atoms, 48 k-points, bands at 66 k-points): 11 s on 16 vCPUs (Intel Xeon).", "r²SCAN single point with band energies (12 atoms, 48 k-points, bands at 20 k-points): 24 s on 4 vCPUs (Intel Xeon).", "r²SCAN+SOC single point with band energies (12 atoms, 48 k-points, with a search for the band edges over many further k-points): 20 s on 16 vCPUs (Intel Xeon).", "Together these used 20 vCPU-minutes.", "Of these, the runs added for a study of the band edges with spin–orbit coupling (methods run: r²SCAN, r²SCAN+SOC) used 12 vCPU-minutes.", "A calculation may also rest on runs that weren't added for it."]}}